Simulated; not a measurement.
{"formula": "GaP", "crystal": "GaP", "space_group": "F-43m", "property": "how much a point defect lowers the lattice thermal conductivity", "of": {"defect": "Mo on Ga's site", "site": "4a (0, 0, 0)", "charge": -1, "unpaired_electrons": 0, "guest's_distance_from_that_site_in_r²SCAN_Å": 0.0, "masses_amu": {"Mo": 96.0, "Ga": 69.7}, "1e20_per_cm3_as_percent_of_the_atoms": 0.2}, "series": ["Defects on Ga's site in GaP, at a charge of −1, as scatterers of heat", "Mo on Ga's site in GaP, at each charge, as a scatterer of heat", "Mo on Ga's site in different crystals, at a charge of −1, as a scatterer of heat"], "method": {"programs": "VASP 6.6.1 for the forces, phono3py 4.13 for three-phonon scattering and the Boltzmann equation, FourPhonon 1.3 for four-phonon scattering, and our own scripts for the sum over the three lowest branches, isotope scattering (by Tamura's formula), relaxations, force constants and T-matrix", "steps": ["The defect's spin and starting structure were taken from a separate search of ours in VASP, among several structures. By that search's energies in r²SCAN, set against HSE06's band edges, this is its stable charge for Fermi levels from 1.39 to 2.26 eV above the valence-band top, in a gap of 2.26 eV.", "It was relaxed in r²SCAN in supercells of 64 and 216 sites, and from r²SCAN's structure in HSE06 and in PBEsol in 64, each at that method's own lattice constants, in a uniform background charge. Since one k-point can distort a defect in the small supercell, r²SCAN relaxed it there with 4 symmetric ones, and the force that one alone then leaves was taken out of the other two methods' relaxations. Its distances and stretching constants are given for the large supercell in r²SCAN, and for the small one in the other two.", "In each of those, force constants were calculated for the guest and its first neighbours, and for any far-moved or spin-bearing atoms and their neighbours, by moves of ±0.02 Å, with symmetry used for equivalent atoms. In r²SCAN's small supercell that was done for the nearest 17 atoms, out to about the second neighbours, and every method takes the outer ones' part from there. HSE06 and PBEsol take the change from the small supercell to the large one from r²SCAN. Further out, to about 11 Å, the change in the force constants comes from the defect's strain and the pure crystal's third-order constants.", "Each phonon's rate of scattering is the T-matrix's, which holds to all orders for one defect in an endless crystal (after Mingo and others, 2010). It's averaged over the defect's orientations, multiplied by the concentration, and added to the phonon's other rates. A rate that is given for a frequency is a weighted mean over the phonons within about 12% of it, each scaled to it as the fourth power (or within about 20% and as the square, for the pure crystal's). So near a sharp resonance it can be far from the rate at that very frequency. Mass and bonds interfere, so their separate parts don't add up to the whole. A resonance here is a frequency at which one scattering channel's phase shift rises through an odd multiple of π/2, where that channel scatters as strongly as it can. It may be sharp or very broad, and is counted only if the shift goes on by at least 0.1π before it falls back. The shifts are found with the crystal's spectrum smoothed over about 0.2% of its highest frequency, so a resonance that needs a sharper feature of that spectrum, such as a flat band's edge, isn't counted. In 200 tests on coarser grids of frequencies and wavevectors, 96% gave the same result within 3%. In the others the lowest resonance moved by up to 60%, or was found on only one grid.", "The pure crystal was relaxed in each method, at 0 K and with no thermal expansion. HSE06's was relaxed in r²SCAN with the hybrid's change in the forces and stress added, as found in a supercell of 64 atoms.", "Its harmonic force constants come from moving each atom by ±0.02 Å, in r²SCAN in a supercell of 216 atoms. HSE06's and PBEsol's are those, plus the method's own difference from r²SCAN in 64 atoms. Each supercell has one k-point, away from Γ, and a cutoff of 420 eV. The host's Ga has its d shell in the PAW core. The dipoles' long-range part has VASP's Born charges in PBEsol, and the electronic permittivity in r²SCAN from our DFT code. It's multiplied by 1.02 in HSE06 and 0.89 in PBEsol, as fitted to their distant force constants.", "Its third- and fourth-order constants were fitted to the forces in small, randomly shaken supercells, in r²SCAN and in PBEsol. HSE06 has no fit of its own. It takes r²SCAN's, with the third order multiplied by 1.01, the ratio of the two methods' cubic forces in one shaken supercell.", "The conductivity is the lattice's alone, with three-phonon, four-phonon and natural isotope scattering, and is a mean over directions unless one is named. Relaxation times were summed over a mesh of 29,791 wavevectors, except in the three lowest branches, which our own script summed over 6,000 distinct ones that crowd towards Γ. There the three- and four-phonon rates are interpolated, with the three-phonon ones near Γ calculated on meshes two and four times as fine. For longer waves than were calculated, both are taken to fall as the square of the frequency. What the full solution of the Boltzmann equation adds to the relaxation times' result was taken from a mesh of 9,261 wavevectors, and the tunnelling between branches was added."], "known_error": "This method missed our pass mark against measurements at 300 K. For 11 impurities that give few free carriers, r²SCAN's added thermal resistivity is typically off by a factor of 1.6, either way, where the mark was 1.5. The worst three are off by 2.5 to 3, and the conductivity itself typically by 22%. Of 21 pairs of their samples that differ clearly, 15 are in the right order. A twelfth impurity gave no result. It's much worse for dopants that give free carriers. For five in Si, 3C-SiC and GaN, the measured added resistivity is typically four times r²SCAN's, and can be far more, probably because the carriers' own scattering is left out. So these values aren't those of a crystal with that many free carriers. The change in the force constants is cut off beyond the nearest atoms, in every method alike. Against r²SCAN's own forces for a frozen sound wave, on ten dopants, that put the bonds' part of the scattering off by about 10% in the middle of the acoustic band, and by a typical factor of 1.5 (2.7 at worst) at the lowest frequencies tested, either way. Against published calculations of 12 defects, r²SCAN's added resistivity is within 40% for nine. For three shallow dopants it's about two to four times smaller than theirs, which we haven't explained."}, "results": {"r²SCAN": {"mean_conductivity_at_300_K_without_free_carriers_W_per_m_K": {"pure": 103, "1e17 per cm³": 103, "1e18 per cm³": 102, "1e19 per cm³": 99.4, "1e20 per cm³": 80.2, "1e21 per cm³": 40.2}, "defects_per_cm3_that_lower_it_by": {"a tenth": 3.6e+19, "half": 5.1e+20}, "with_1e20_defects_per_cm3": {"fall_at_300_K_percent": 22, "added_thermal_resistivity_at_300_K_m_K_per_kW": 2.7, "conductivity_at_300_K_with_part_of_the_scattering_W_per_m_K": {"the change of mass alone": 81.0, "the change of the bonds alone": 81.3}, "other_conductivities_W_per_m_K": {"at 200 K": {"pure": 173, "with_defects": 123}, "at 400 K": {"pure": 71.1, "with_defects": 58.9}, "at 600 K": {"pure": 42.1, "with_defects": 37.4}, "with boundaries that limit free paths to 20 nm, at 300 K": {"pure": 8.03, "with_defects": 7.44}, "with boundaries that limit free paths to 100 nm, at 300 K": {"pure": 22.3, "with_defects": 19.1}, "with boundaries that limit free paths to 1000 nm, at 300 K": {"pure": 58.9, "with_defects": 46.6}}, "below_which_half_of_the_heat_is_carried_by_relaxation_times_at_300_K": {"frequency_THz": {"pure": 2.1}, "free_path_nm": {"pure": 770}}, "mean_scattering_rates_of_phonons_at_300_K_per_ns": {"0.5 THz": {"by_the_defects": 0.0034, "by_their_mass_alone": 0.0013, "by_their_bonds_alone": 0.0022, "in_the_pure_crystal": 0.77}, "1 THz": {"by_the_defects": 0.049, "by_their_mass_alone": 0.025, "by_their_bonds_alone": 0.032, "in_the_pure_crystal": 5.0}, "1.5 THz": {"by_the_defects": 0.23, "by_their_mass_alone": 0.18, "by_their_bonds_alone": 0.17, "in_the_pure_crystal": 3.6}, "2 THz": {"by_the_defects": 1.1, "by_their_mass_alone": 1.0, "by_their_bonds_alone": 1.1, "in_the_pure_crystal": 3.9}, "3 THz": {"by_the_defects": 20, "by_their_mass_alone": 14, "by_their_bonds_alone": 18, "in_the_pure_crystal": 28}, "4 THz": {"by_the_defects": 15, "by_their_mass_alone": 7.7, "by_their_bonds_alone": 13, "in_the_pure_crystal": 160}}}, "lowest_resonance": "none up to 4.2 THz, below which over 90% of the pure crystal's heat is carried", "the_guest's_neighbours": [{"to": "4 P", "distance_Å": 2.33, "stretching_constant_eV_per_Å2": 10.3}], "Ga's_neighbours_in_the_pure_crystal": [{"to": "4 P", "distance_Å": 2.37, "stretching_constant_eV_per_Å2": 6.4}], "principal_stiffnesses_against_moving_that_atom_alone_eV_per_Å2": {"Mo": [20.1, 20.1, 20.1], "Ga in the pure crystal": [10.9, 10.9, 10.9]}}, "HSE06": {"mean_conductivity_at_300_K_without_free_carriers_W_per_m_K": {"pure": 113, "1e17 per cm³": 113, "1e18 per cm³": 113, "1e19 per cm³": 109, "1e20 per cm³": 86.7, "1e21 per cm³": 42.1}, "defects_per_cm3_that_lower_it_by": {"a tenth": 3.2e+19, "half": 4.6e+20}, "with_1e20_defects_per_cm3": {"fall_at_300_K_percent": 23, "added_thermal_resistivity_at_300_K_m_K_per_kW": 2.7, "conductivity_at_300_K_with_part_of_the_scattering_W_per_m_K": {"the change of mass alone": 87.8, "the change of the bonds alone": 87.8}, "other_conductivities_W_per_m_K": {"at 200 K": {"pure": 189, "with_defects": 132}, "at 400 K": {"pure": 78.3, "with_defects": 64.0}, "at 600 K": {"pure": 46.7, "with_defects": 41.1}, "with boundaries that limit free paths to 20 nm, at 300 K": {"pure": 8.41, "with_defects": 7.77}, "with boundaries that limit free paths to 100 nm, at 300 K": {"pure": 23.6, "with_defects": 20.1}, "with boundaries that limit free paths to 1000 nm, at 300 K": {"pure": 63.2, "with_defects": 49.5}}, "below_which_half_of_the_heat_is_carried_by_relaxation_times_at_300_K": {"frequency_THz": {"pure": 2.1}, "free_path_nm": {"pure": 840}}, "mean_scattering_rates_of_phonons_at_300_K_per_ns": {"0.5 THz": {"by_the_defects": 0.0038, "by_their_mass_alone": 0.0013, "by_their_bonds_alone": 0.0026, "in_the_pure_crystal": 0.75}, "1 THz": {"by_the_defects": 0.056, "by_their_mass_alone": 0.024, "by_their_bonds_alone": 0.04, "in_the_pure_crystal": 4.4}, "1.5 THz": {"by_the_defects": 0.27, "by_their_mass_alone": 0.17, "by_their_bonds_alone": 0.21, "in_the_pure_crystal": 3.4}, "2 THz": {"by_the_defects": 1.1, "by_their_mass_alone": 0.98, "by_their_bonds_alone": 1.0, "in_the_pure_crystal": 3.5}, "3 THz": {"by_the_defects": 21, "by_their_mass_alone": 14, "by_their_bonds_alone": 17, "in_the_pure_crystal": 24}, "4 THz": {"by_the_defects": 13, "by_their_mass_alone": 7.7, "by_their_bonds_alone": 12, "in_the_pure_crystal": 120}}}, "lowest_resonance": "none up to 4.2 THz, below which over 90% of the pure crystal's heat is carried", "the_guest's_neighbours": [{"to": "4 P", "distance_Å": 2.34, "stretching_constant_eV_per_Å2": 10.2}], "Ga's_neighbours_in_the_pure_crystal": [{"to": "4 P", "distance_Å": 2.37, "stretching_constant_eV_per_Å2": 6.7}], "principal_stiffnesses_against_moving_that_atom_alone_eV_per_Å2": {"Mo": [19.6, 19.6, 19.6], "Ga in the pure crystal": [11.3, 11.3, 11.3]}}, "PBEsol": {"mean_conductivity_at_300_K_without_free_carriers_W_per_m_K": {"pure": 98.3, "1e17 per cm³": 98.2, "1e18 per cm³": 97.7, "1e19 per cm³": 93.2, "1e20 per cm³": 69.4, "1e21 per cm³": 34.6}, "defects_per_cm3_that_lower_it_by": {"a tenth": 2.1e+19, "half": 3.5e+20}, "with_1e20_defects_per_cm3": {"fall_at_300_K_percent": 29, "added_thermal_resistivity_at_300_K_m_K_per_kW": 4.2, "conductivity_at_300_K_with_part_of_the_scattering_W_per_m_K": {"the change of mass alone": 76.9, "the change of the bonds alone": 71.8}, "other_conductivities_W_per_m_K": {"at 200 K": {"pure": 168, "with_defects": 106}, "at 400 K": {"pure": 66.4, "with_defects": 51.0}, "at 600 K": {"pure": 38.3, "with_defects": 32.5}, "with boundaries that limit free paths to 20 nm, at 300 K": {"pure": 8.13, "with_defects": 7.23}, "with boundaries that limit free paths to 100 nm, at 300 K": {"pure": 22.0, "with_defects": 17.4}, "with boundaries that limit free paths to 1000 nm, at 300 K": {"pure": 56.3, "with_defects": 40.0}}, "below_which_half_of_the_heat_is_carried_by_relaxation_times_at_300_K": {"frequency_THz": {"pure": 2.0}, "free_path_nm": {"pure": 760}}, "mean_scattering_rates_of_phonons_at_300_K_per_ns": {"0.5 THz": {"by_the_defects": 0.0043, "by_their_mass_alone": 0.0016, "by_their_bonds_alone": 0.0029, "in_the_pure_crystal": 0.88}, "1 THz": {"by_the_defects": 0.063, "by_their_mass_alone": 0.032, "by_their_bonds_alone": 0.044, "in_the_pure_crystal": 3.4}, "1.5 THz": {"by_the_defects": 0.38, "by_their_mass_alone": 0.24, "by_their_bonds_alone": 0.31, "in_the_pure_crystal": 3.5}, "2 THz": {"by_the_defects": 3.5, "by_their_mass_alone": 1.8, "by_their_bonds_alone": 3.2, "in_the_pure_crystal": 5.6}, "3 THz": {"by_the_defects": 34, "by_their_mass_alone": 11, "by_their_bonds_alone": 30, "in_the_pure_crystal": 32}, "4 THz": {"by_the_defects": 31, "by_their_mass_alone": 7.8, "by_their_bonds_alone": 25, "in_the_pure_crystal": 110}}}, "lowest_resonance": "none up to 4 THz, below which over 90% of the pure crystal's heat is carried", "the_guest's_neighbours": [{"to": "4 P", "distance_Å": 2.31, "stretching_constant_eV_per_Å2": 10.8}], "Ga's_neighbours_in_the_pure_crystal": [{"to": "4 P", "distance_Å": 2.37, "stretching_constant_eV_per_Å2": 6.5}], "principal_stiffnesses_against_moving_that_atom_alone_eV_per_Å2": {"Mo": [20.3, 20.3, 20.3], "Ga in the pure crystal": [10.6, 10.6, 10.6]}}}, "agreement": "At 300 K, 1e20 of these defects per cm³ lower the mean conductivity by 22% in r²SCAN, 23% in HSE06 and 29% in PBEsol. So the methods roughly agree on the added resistivity, whose largest value is 1.57 times the smallest. Beside that of the Ga that it replaces, the guest's mean stiffness is 84% higher in r²SCAN, 74% higher in HSE06 and 91% higher in PBEsol. In every method the changes of mass and of the bonds scatter about equally. None of them has a resonance in the range that was searched.", "structure": {"host": {"cell_in_Å": {"r²SCAN": {"a": 5.467}, "HSE06": {"a": 5.463}, "PBEsol": {"a": 5.474}}, "sites_in_r²SCAN": [["Ga", "4a", 0.0, 0.0, 0.0], ["P", "4c", 0.25, 0.25, 0.25]], "starting_structure": "a measured one from the Crystallography Open Database"}, "the_guest's_place_in_r²SCAN_as_fractions_of_the_cell": [0.0, 0.0, 0.0], "nearby_atoms_in_r²SCAN_in_Å_from_the_guest_with_x_along_a_and_y_in_the_plane_of_a_and_b": [["Mo", 0.0, 0.0, 0.0], ["P", 1.35, 1.35, 1.34], ["P", -1.34, 1.35, -1.35], ["P", 1.35, -1.34, -1.35], ["P", -1.35, -1.35, 1.35], ["Ga", 2.73, 2.73, 0.01], ["Ga", -2.73, -2.73, 0.01], ["Ga", -2.72, 0.02, -2.73], ["Ga", -0.01, 2.73, -2.73], ["Ga", 2.73, 0.02, 2.72], ["Ga", -0.01, -2.73, 2.73], ["Ga", 2.73, -2.72, -0.02], ["Ga", 0.02, -2.72, -2.73], ["Ga", 2.73, -0.01, -2.73], ["Ga", -2.72, 2.73, -0.02], ["Ga", -2.73, -0.01, 2.73], ["Ga", 0.02, 2.73, 2.72]]}, "notes": {"on all the methods": ["These values are for this defect alone, spread at random, with no clusters or precipitates. The higher concentrations may be far more than the crystal can dissolve.", "A charged defect comes with free carriers or with other defects that balance its charge, and their own scattering is left out, as is any heat that carriers conduct. For a shallow dopant, the free carriers can scatter more than the dopant does.", "The charge's pull on the ions is included only within the supercell. In 16 tests in r²SCAN, carrying it on to 11 Å by Coulomb's law typically raised the added resistivity by about 10% (from −4 to +21%), so it's probably a little low here, unless other charges screen that pull. The rates at the lowest frequencies typically rose by half, and at most nearly threefold, while some others fell. In 56 more tests it moved the lowest resonance by over 10% in about a tenth, and at most by a factor of two.", "Spin–orbit coupling is left out.", "In r²SCAN, the added resistivity at 1e20 per cm³ changes by under 0.1% without the finest mesh of wavevectors, by relaxation times, and by 14% if the second neighbours' own force constants come from the strain alone.", "In the small supercell, one k-point leaves a force of up to 0.16 eV/Å in r²SCAN on the structure that was relaxed with several. So the defect feels its periodic images strongly there, and the other methods' differences from r²SCAN are less sure.", "The pure crystal's own force constants and scattering rates were calculated once beforehand, in 113 core-hours, which the runs below leave out.", "VASP prints its BRMIX warning once in a charged cell's first, rough run, since that starts from neutral atoms' density. That one is harmless."]}, "run_times": ["r²SCAN relaxation in VASP, 2 runs (64 to 216 atoms): 319 to 1,260 s each on 32 vCPUs (AMD EPYC).", "r²SCAN relaxation in VASP (64 atoms): 69 s on 16 vCPUs (Intel Xeon).", "r²SCAN force constants in VASP (64 atoms): 967 s on 16 vCPUs (AMD EPYC).", "the change in the force constants, and the supercell's stability, 4 runs: 2 s each on 4 vCPUs (AMD EPYC).", "r²SCAN force constants in VASP, 2 runs (216 atoms): 1,160 to 2,440 s each on 32 vCPUs (AMD EPYC).", "the change in the force constants, matched between the supercells, 3 runs: 1 to 2 s each on 4 vCPUs (Intel Xeon).", "the T-matrix, and the Boltzmann equation in phono3py, 3 runs: 280 to 480 s each on 16 vCPUs (AMD EPYC, Intel Xeon).", "the scattering's phase shifts, for any resonances, 3 runs: 73 to 128 s each on 16 vCPUs (AMD EPYC, Intel Xeon).", "HSE06 relaxation in VASP (64 atoms): 395 s on 16 vCPUs (AMD EPYC).", "HSE06 force constants in VASP (64 atoms): 1,671 s on 16 vCPUs (Intel Xeon).", "PBEsol relaxation in VASP (64 atoms): 61 s on 16 vCPUs (AMD EPYC).", "PBEsol force constants in VASP (64 atoms): 215 s on 16 vCPUs (Intel Xeon)."]}